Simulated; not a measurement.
{"formula": "Ba2Pt4GaGe3", "space_group": "P-4m2", "property": "relaxed structure and formation energy", "method": {"name": "r²SCAN", "program": "our DFT code", "known_error": "On alloys and other crystals with few anions or none in our tests, it missed measured formation enthalpies by 0.05 eV per atom and volumes by 1.5% on average. Its competing phases and elements may have used any of our builds. Put on one zero, their energies agreed within 0.13 meV per atom in nine of ten, but about one magnetic run in fifty ended in another state."}, "notes": ["A learned potential took the relaxation's first steps, and DFT finished it. No distortion of lower symmetry was looked for, except any that an order of spins or orbitals brings, so the crystal may be unstable against one.", "The values with spin–orbit coupling rest on a further run, with no atom moved. All the others leave it out. In our tests on six compounds, our DFT code and VASP differed by 0.01 eV per atom on average in the coupling's effect on the formation energy.", "The hull is built from a list of measured and predicted phases of these elements, in the same method. Most of those were relaxed by a learned potential and then loosely by DFT, which in a few left the potential's cell as it was.", "In our tests the cohesive energies of 22 transition metals missed by 0.4 eV per atom on average, and a compound carries its elements' errors in proportion.", "The states at the Fermi level are averaged over about 0.1 eV.", "A label such as Pt1 counts that element's sites, in the structure's order.", "The formation energy is relative to bcc Ba, fcc Pt, α-Ga and diamond Ge.", "Our list of phases has no other structure of this formula, so none was compared."], "values": {"formation_energy_eV_per_atom": -0.821, "energy_above_hull_meV_per_atom": 52, "cohesive_energy_eV_per_atom": 4.95, "band_gap_eV": 0.0, "states_at_fermi_level_per_eV_per_atom": 0.58, "unenhanced_sommerfeld_coefficient_mJ_per_K2_per_mol_of_atoms": 1.36, "density_g_per_cm3": 10.65, "volume_Å3_per_atom": 20.94, "magnetic_order": "none", "formation_energy_with_spin_orbit_eV_per_atom": -0.796, "band_gap_with_spin_orbit_eV": 0.0, "states_at_fermi_level_with_spin_orbit_per_eV_per_atom": 0.61, "dimensions_of_bonding": 3, "is_polar": false, "nearest_neighbours_Å": {"Pt–Ge": 2.57, "Pt–Ga": 2.58, "Ba–Ga": 3.4}, "neighbours": {"Ba": "2 Ga at 3.40 Å, 6 Ge (2 at 3.40 and 4 at 3.47 Å) and 8 Pt (4 at 3.44 and 4 at 3.45 Å) [1 more Ge at 3.82 Å]", "Pt1 and Pt2": "4 Ge at 2.57 Å, 4 Pt at 3.19 Å and 4 Ba at 3.44 Å", "Pt3": "2 Ga at 2.58 Å, 3 Ge (2 at 2.58 and 1 at 2.66 Å) and 4 Ba at 3.45 Å", "Ga": "4 Pt at 2.58 Å, 4 Ge at 3.19 Å and 4 Ba at 3.40 Å", "Ge1": "4 Pt at 2.58 Å, 4 Ga at 3.19 Å and 4 Ba at 3.40 Å", "Ge2": "5 Pt (4 at 2.57 and 1 at 2.66 Å) and 4 Ba at 3.47 Å [1 more Ba at 3.82 Å]"}, "lowest_mixture_of_other_formulas": [{"formula": "BaPt2Ge2", "space_group": "C2/c", "share_of_atoms": 0.5, "formation_energy_eV_per_atom": -0.85, "structure_is_from": "OQMD"}, {"formula": "BaPtGe", "space_group": "P2_13", "share_of_atoms": 0.3, "formation_energy_eV_per_atom": -1.021, "structure_is_from": "the Materials Project"}, {"formula": "PtGa", "space_group": "P6_3/mmc", "share_of_atoms": 0.2, "formation_energy_eV_per_atom": -0.708, "structure_is_from": "Alexandria"}], "energy_above_that_mixture_meV_per_atom": 52}, "structure": {"cell": {"a": 4.516, "c": 10.266}, "sites": [["Ba", "2g", 0, 0.5, 0.2524], ["Pt", "1a", 0, 0, 0], ["Pt", "1b", 0.5, 0.5, 0], ["Pt", "2g", 0, 0.5, 0.6215], ["Ga", "1c", 0.5, 0.5, 0.5], ["Ge", "1d", 0, 0, 0.5], ["Ge", "2g", 0, 0.5, 0.8807]], "relaxed_in": "r²SCAN", "before_relaxation": {"source": "a calculated one from the Alexandria database", "space_group": "P-4m2", "cell": {"a": 4.55, "c": 10.364}, "sites": [["Ba", "2g", 0, 0.5, 0.2528], ["Pt", "1a", 0, 0, 0], ["Pt", "1b", 0.5, 0.5, 0], ["Pt", "2g", 0, 0.5, 0.6224], ["Ga", "1c", 0.5, 0.5, 0.5], ["Ge", "1d", 0, 0, 0.5], ["Ge", "2g", 0, 0.5, 0.8795]]}}, "notes_on_the_results": {"notes": ["No lower state came from starting with parallel or opposed spins."]}, "run_times": {"relaxation_and_ground_state": ["The learned potential PET-MAD, first guess at the structure, which DFT may not use (10 atoms): 9 s on 4 vCPUs (Intel Xeon).", "Our DFT code, r²SCAN single point, 12 runs (10 atoms): from 13 s (196 k-points, light settings) to 44 s (192 k-points, spin-polarised, light settings) on 4 vCPUs (AMD EPYC), summing to 5.4 min.", "Our DFT code, r²SCAN single point, 2 runs (20 atoms, spin-polarised, light settings): 15 s (98 k-points) and 29 s (128 k-points) on 16 vCPUs (AMD EPYC).", "Our DFT code, r²SCAN relaxation (10 atoms, 196 k-points, 6 steps): 16 s on 16 vCPUs (AMD EPYC).", "Our DFT code, r²SCAN single point with band energies (10 atoms, 216 k-points, bands at 121 k-points): 20 s on 16 vCPUs (AMD EPYC).", "Our DFT code, r²SCAN single point with density of states (10 atoms, 147 k-points, 1,176-point k-mesh for the density of states): 16 s on 16 vCPUs (AMD EPYC).", "Our DFT code, r²SCAN+SOC single point with density of states (10 atoms, 147 k-points, 1,176-point k-mesh for the density of states): 58 s on 16 vCPUs (AMD EPYC).", "Together these used 63 vCPU-minutes."]}}